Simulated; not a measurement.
{"formula": "Cu2HgSiTe2S2", "space_group": "C2", "property": "point defect", "of": {"defect": "interstitial H"}, "method": {"name": "HSE06 supercell at one k-point, with the atoms held where r²SCAN left them after a search in PBEsol, and corrected for its size", "program": "VASP 6.6.1, with our DFT code for the band gap and the permittivities, our DFT code for the step to the valence-band top, and pydefect 0.10.1 for the correction", "known_error": "Hydrogen's levels were 0.09 eV from measured ones on average in eight semiconductors. Any check of this hybrid's levels against measurement, here or in the notes, used r²SCAN's step from the supercell's highest filled level to the valence-band top. None was repeated with the hybrid's own step, which is used here. That step is calculated in our DFT code, and is taken to be the same in VASP."}, "notes": ["Only its likeliest places were calculated, so a lower one may have been missed. Only the nearest neighbours are listed, so longer bonds may be left out.", "The remaining notes are on the crystal's structure and ground state.", "r²SCAN puts Cu's and Ag's filled d levels too high, so such a compound's gap is typically 0.6 to 1.1 eV too narrow, and can close."], "caution": "Some of these results are doubtful; see the notes after them.", "structure": {"cell": {"a": 12.314, "b": 5.816, "c": 5.8, "beta": 116.01}, "sites": [["Cu", "4c", 0.2499, 0, 0.3033], ["Hg", "2a", 0, 0.5007, 0], ["Si", "2b", 0, 0.0482, 0.5], ["Te", "4c", 0.1412, 0.7927, 0.861], ["S", "4c", 0.1261, 0.2376, 0.4032]], "relaxed_in": "r²SCAN", "starting_structure": "a calculated one from the Open Quantum Materials Database"}, "values": {"host_band_gap_eV": 1.01, "stable_charges": [1, -1], "transition_levels": [{"charges": "+1/-1", "above_valence_band_eV": 0.88, "below_conduction_band_eV": 0.13}]}, "ground_state": {"method": "r²SCAN", "program": "our DFT code", "energy_above_hull_meV_per_atom": 76, "magnetic_order": "none"}, "notes_on_the_results": {"notes": ["Charges from +1 to −1 were calculated, in a supercell of 48 atoms whose images lie 10.8 Å apart. There, at one mean-value k-point, away from Γ, VASP relaxed twelve defect structures with PBEsol, and then, with r²SCAN, the best at each charge that the defect held. A relaxation stops, often at its first step in the second functional, once it is predicted to gain under 4 meV more in the first or 8 meV in the second, and that gain is counted. One that runs out of steps may have up to 50 meV left. The size correction (after Kumagai and Oba) uses a static permittivity of 12.1 to 15.4 by axis, from our DFT code's perturbation theory with r²SCAN. That functional gives this crystal a direct gap of only 0.39 eV, so the permittivity is a rough one, from a coarse k-mesh that avoids the points of high symmetry.", "VASP then ran HSE06 on three of the defect's structures and on the perfect cell, with the atoms held. Those are the states that were stable in r²SCAN or might become so, and the hybrid hasn't tested any other charge. The valence-band top is the perfect cell's highest level, moved by HSE06's own step from its k-point to the true top, and the gap of 1.0 eV is HSE06's by our DFT code. These values leave out spin–orbit coupling, which narrows the ground state's gap by 0.04 eV. The step from the perfect cell's highest filled level to the valence-band top is 0.31 eV, by two HSE06 runs in our DFT code on r²SCAN's structures: the perfect supercell at its one k-point, and the crystal's own cell on a k-mesh. Having only one k-point shifts that level, usually downwards through the exact exchange, and counting the step from it cancels that error.", "As the Fermi level rises through the gap, the defect's charge goes from +1 to −1. (+1/−1) lies 0.88 eV above the valence-band top and 0.13 eV below the conduction-band bottom. It takes more than one electron at once (negative U), and there the charge 0 lies 0.12 eV higher by a hydrogen-like estimate.", "Counting from the valence-band top, the study from r²SCAN's energies, in the same gap, has (+1/−1) at 0.85 eV.", "At a charge of +1, it has 1 S at 1.36 Å, and one Hg atom has moved 1.0 Å away from it. At a charge of −1, it has 1 Si at 1.49 Å."]}, "run_times": {"this_property": ["Our DFT code, r²SCAN single point (8 atoms, 48 k-points): 9 s on 4 vCPUs (AMD EPYC).", "Our DFT code, HSE06 single point with band energies (8 atoms, 75 k-points, bands at 2 k-points): 3.2 min on 16 vCPUs (Intel Xeon).", "Our DFT code, r²SCAN single point with band energies (8 atoms, 5×5×5 k-mesh, bands at 4 k-points): 17 s on 4 vCPUs (AMD EPYC).", "Our DFT code, r²SCAN DFPT permittivity and Born charges with their ground state (8 atoms, 50 k-points): 2.5 min on 16 vCPUs (AMD EPYC).", "Our DFT code, r²SCAN DFPT Γ-point phonons with their ground state (8 atoms, 50 k-points): 13 min on 16 vCPUs (Intel Xeon).", "pydefect, finite-size charge corrections, 14 runs: 2 to 3 s each on 4 vCPUs (AMD EPYC), summing to 37 s.", "Our DFT code, HSE06 single point of the perfect supercell for the step to the valence-band top (48 atoms, 1 k-point): 13 s on 16 vCPUs (Intel Xeon).", "Our DFT code, HSE06 single point with band edges for the step to the valence-band top (8 atoms, 125 k-points): 17 s on 16 vCPUs (Intel Xeon).", "Its runs, timed or not, include those on the perfect crystal, and the semilocal search for the defect's structures."]}}